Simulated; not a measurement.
{"material": "amorphous Si₂₅Sb₁₀As₇Se₅₈", "family": "infrared chalcogenide glasses", "design": {"base": "Se", "second": "Sb", "second_percent": 10, "third": "As", "third_percent": 7, "fourth": "Si", "fourth_percent": 25}, "nominal_atomic_percent": {"As": 7.0, "Sb": 10.0, "Se": 58.0, "Si": 25.0}, "method": "One cell of this glass, which learned potentials quenched from the melt and DFT then relaxed. One cell's values scatter about the glass's. The melts were cooled under a load, which was chosen to bring six trial glasses near their measured densities. So fast a quench leaves more disorder than a real glass has, and the composition may really crystallise or unmix. VASP then calculated the cells in r²SCAN+rVV10 at one k-point, without spin. A learned potential proposes how the ions follow a strain or a field, and directions in which it slides are pinned. That can leave one cell's modulus a fifth too high. The moduli are Voigt's averages, an upper bound. Neighbours are counted within 0.4 Å of the sum of their covalent radii but not across four-membered rings, and their means are over the atoms. The mean bond length averages each kind of bond's median. The formation energy is from the elements' crystals and molecules, with no correction. The electrons' responses are plain r²SCAN's. The spectrum is of independent electrons on a finer mesh, with the empty bands raised by HSE06's shift. Tauc's line is fitted where α is 100,000 to 400,000 per cm. The index is at 1550 nm, from that spectrum alone. The index leaves out the defects' absorption, below the Tauc gap or under 0.25 eV in r²SCAN. A nearly gapless cell's index can be a fifth from the others'.", "check_against_measurements": {"summary": "Against measurements on chalcogenide films and glasses, this method's mean error, and its root-mean-square error in a change, were: density 3% low and 4% (32 cases, and 1 with no value); Young's modulus 14% low and 20% (32 cases); index 7% high and 11% (18 cases); dielectric constant κ 4% high and 24% (8 cases, and 2 with no value); Tauc gap 22% low and 29% (27 cases). Over amorphous materials of all sorts, they were 1% high and 2% for 50 bond lengths, and 1% high and 13% for 53 coordination numbers. Between like materials the Tauc gap did no better than predicting no change. There were too few cases to judge dielectric constant κ. No formation energy or thermal conductivity was compared.", "properties": {"density": {"bar": "met", "least_change_taken_as_resolved": "10%"}, "Young's modulus": {"bar": "missed, with an error in a change of 20%, against a bar of 13% and 44% for predicting no change", "least_change_taken_as_resolved": "22%"}, "refractive index": {"bar": "missed, with an error in a change of 11%, against a bar of 3.5% and 22% for predicting no change", "least_change_taken_as_resolved": "13%"}, "mean bond length": {"bar": "missed, with an error in a change of 2.7% among films, against a bar of 2% and 22% for predicting no change", "least_change_taken_as_resolved": "4%"}, "mean coordination number": {"bar": "missed, with an error in a change of 13% (15% among films), against a bar of 10% and 69% for predicting no change", "least_change_taken_as_resolved": "17%"}}, "failed": {"Tauc gap, between like materials": "an error in a change of 29%, against a bar of 9% and 24% for predicting no change"}}, "atoms_in_the_cell": {"As": 7, "Sb": 9, "Se": 57, "Si": 25}, "density_g_per_cm3": 3.621, "youngs_modulus_gpa": 14.044, "mean_coordination": 2.673, "mean_bond_length_angstrom": 2.37, "formation_energy_ev_per_atom": -0.298, "bulk_modulus_gpa": 10.817, "shear_modulus_gpa": 5.471, "failures": [], "structure_from_the_learned_potential": {"cubic_cell_side_angstrom": 14.596, "positions_angstrom": {"As": [[9.408, 2.314, 1.292], [0.369, 13.334, 7.966], [9.434, 2.077, 10.033], [10.99, 0.386, 9.056], [8.854, 2.439, 13.395], [8.625, 13.804, 3.764], [9.449, 7.306, 4.798]], "Sb": [[13.576, 6.83, 6.591], [14.372, 1.155, 6.972], [8.182, 5.209, 3.699], [9.77, 12.112, 5.501], [1.103, 7.592, 0.682], [0.13, 10.726, 12.089], [4.256, 9.73, 12.342], [13.188, 1.955, 9.535], [14.201, 14.024, 10.481]], "Se": [[5.584, 2.208, 6.305], [2.302, 1.951, 7.777], [12.283, 2.484, 3.538], [3.23, 3.611, 4.365], [0.78, 5.683, 13.537], [5.497, 4.109, 9.991], [12.448, 7.08, 11.839], [0.26, 5.259, 2.874], [0.078, 11.614, 3.424], [5.47, 1.443, 2.28], [10.231, 4.42, 13.125], [3.569, 6.974, 8.806], [5.689, 0.722, 11.174], [2.006, 9.768, 13.775], [1.643, 4.532, 10.348], [10.908, 8.719, 8.723], [6.678, 3.486, 13.743], [11.017, 10.741, 3.642], [11.68, 5.185, 7.351], [0.821, 4.984, 6.765], [2.107, 14.588, 11.034], [1.737, 1.839, 1.73], [2.599, 11.294, 6.173], [4.296, 6.41, 12.516], [3.682, 5.2, 1.255], [4.51, 12.314, 12.372], [8.265, 6.737, 6.824], [14.265, 12.377, 14.072], [9.304, 5.941, 10.149], [10.407, 11.663, 14.392], [11.541, 5.748, 1.904], [4.575, 9.521, 3.131], [11.686, 0.293, 12.795], [9.21, 9.044, 12.142], [6.411, 12.976, 4.238], [5.801, 6.081, 4.15], [2.942, 14.451, 4.662], [7.642, 13.975, 8.115], [13.336, 8.636, 0.598], [14.534, 7.751, 8.822], [5.784, 9.716, 14.422], [8.957, 1.235, 5.061], [8.124, 9.116, 3.94], [8.557, 3.045, 8.032], [12.184, 14.042, 1.738], [11.973, 13.591, 5.512], [13.261, 2.852, 0.18], [1.617, 8.263, 4.795], [8.56, 13.254, 11.514], [5.278, 8.862, 6.479], [3.786, 12.649, 1.47], [13.499, 10.306, 6.476], [11.731, 11.592, 10.809], [7.089, 13.255, 0.507], [4.284, 13.658, 8.07], [8.14, 5.929, 1.204], [3.282, 2.834, 12.87]], "Si": [[12.795, 11.62, 4.71], [12.91, 9.021, 12.98], [10.764, 13.685, 11.058], [5.44, 2.886, 11.941], [9.917, 4.592, 0.769], [6.06, 8.319, 4.389], [10.997, 10.351, 12.651], [3.434, 1.614, 3.279], [11.726, 1.673, 1.447], [13.054, 4.065, 2.096], [10.52, 7.752, 10.781], [2.115, 3.968, 2.415], [1.456, 6.078, 8.661], [0.776, 10.35, 5.205], [3.743, 5.455, 10.473], [7.637, 1.283, 6.89], [2.968, 4.971, 13.692], [12.135, 13.159, 14.237], [3.556, 9.495, 5.169], [5.642, 13.753, 2.217], [7.77, 0.368, 10.229], [2.259, 14.409, 8.824], [3.92, 0.7, 6.55], [5.309, 11.971, 14.468], [10.113, 6.648, 8.125]]}}, "structure_relaxed_by_dft": {"cubic_cell_side_angstrom": 14.626, "positions_angstrom": {"As": [[9.418, 2.231, 1.237], [0.099, 14.543, 7.515], [9.023, 2.117, 10.158], [10.789, 0.594, 9.351], [8.934, 2.24, 13.36], [8.798, 13.539, 3.867], [9.589, 7.187, 4.713]], "Sb": [[13.887, 7.4, 6.934], [13.912, 2.462, 7.527], [8.604, 4.934, 3.614], [9.74, 11.9, 5.835], [1.084, 7.511, 0.623], [0.015, 10.797, 12.18], [4.095, 9.948, 12.239], [12.853, 2.243, 10.1], [14.025, 14.25, 10.082]], "Se": [[5.94, 1.56, 5.593], [3.053, 2.35, 7.758], [12.28, 2.507, 3.546], [3.07, 3.591, 4.403], [0.792, 5.597, 13.482], [5.79, 4.362, 10.246], [12.5, 7.109, 12.001], [0.182, 5.291, 2.797], [14.534, 12.182, 3.632], [5.219, 1.328, 2.14], [10.17, 4.31, 13.026], [3.892, 7.407, 9.231], [5.36, 0.802, 10.884], [1.894, 9.754, 13.778], [1.976, 4.673, 10.233], [11.123, 8.775, 8.78], [6.672, 3.023, 13.838], [11.364, 10.374, 4.447], [12.133, 5.407, 7.219], [1.351, 5.849, 6.698], [1.826, 0.2, 10.799], [1.57, 1.835, 1.74], [3.287, 11.184, 5.285], [4.371, 6.523, 12.805], [3.637, 5.107, 1.303], [4.107, 12.532, 12.525], [8.572, 6.628, 6.823], [14.207, 12.387, 14.224], [9.66, 5.85, 10.064], [10.338, 11.586, 14.55], [11.529, 5.7, 1.716], [4.693, 8.676, 2.59], [11.613, 0.198, 12.94], [9.218, 8.958, 12.128], [6.523, 12.831, 4.193], [6.172, 5.332, 4.292], [2.789, 14.557, 4.76], [7.507, 13.847, 8.218], [13.38, 8.642, 0.68], [0.166, 7.94, 9.318], [5.838, 9.882, 14.128], [9.272, 0.914, 5.228], [7.953, 8.744, 3.935], [8.305, 2.957, 8.012], [12.115, 14.024, 1.856], [11.83, 13.416, 6.243], [13.233, 2.76, 0.148], [1.245, 8.642, 4.052], [8.305, 13.348, 11.741], [4.654, 7.896, 5.987], [3.814, 12.397, 1.666], [14.427, 10.809, 6.83], [11.581, 11.674, 10.941], [6.961, 13.367, 0.445], [3.907, 13.595, 7.964], [8.114, 5.781, 1.204], [3.284, 2.88, 12.837]], "Si": [[12.989, 11.733, 5.278], [12.876, 9.067, 13.11], [10.514, 13.744, 11.217], [5.446, 2.842, 11.944], [9.89, 4.504, 0.634], [5.988, 7.588, 4.159], [10.919, 10.354, 12.732], [3.254, 1.573, 3.302], [11.713, 1.618, 1.477], [13.039, 4.028, 2.031], [10.65, 7.749, 10.802], [2.02, 3.938, 2.44], [1.815, 6.472, 8.823], [1.088, 10.76, 4.951], [3.986, 5.671, 10.684], [7.725, 1.065, 6.888], [2.988, 4.975, 13.747], [12.055, 13.111, 14.382], [3.467, 9.07, 4.462], [5.602, 13.702, 2.267], [7.508, 0.301, 10.264], [2.136, 0.396, 8.565], [4.066, 0.726, 6.554], [5.188, 12.057, 14.479], [10.456, 6.669, 8.073]]}}, "run_times": ["melt and quench on a learned NEP in LAMMPS, and an anneal on PET-MAD-S 1.6, 6 runs (96 to 102 atoms): 1,076 to 1,163 s each on 4 vCPUs (AMD EPYC).", "r²SCAN+rVV10 relaxation in VASP, 6 runs (96 to 102 atoms): 604 to 1,930 s each on 16 vCPUs (AMD EPYC, Intel Xeon).", "r²SCAN response to a field in VASP, 3 runs (96 to 102 atoms): 888 to 1,573 s each on 16 vCPUs (Intel Xeon).", "r²SCAN+rVV10 force constants in VASP, 3 runs (96 to 102 atoms): 414 to 614 s each on 16 vCPUs (AMD EPYC, Intel Xeon).", "r²SCAN+rVV10 elastic constants in VASP, 5 runs (96 to 102 atoms): 804 to 1,635 s each on 16 vCPUs (AMD EPYC, Intel Xeon).", "HSE06 levels in VASP, 4 runs (96 to 102 atoms): 127 to 1,504 s each on 16 vCPUs (AMD EPYC, Intel Xeon).", "r²SCAN optical spectrum in VASP, 4 runs (96 to 102 atoms): 371 to 811 s each on 16 vCPUs (AMD EPYC, Intel Xeon).", "r²SCAN response to a field in VASP, with no result: 125 s on 16 vCPUs (Intel Xeon).", "r²SCAN+rVV10 elastic constants in VASP, with no result: 844 s on 16 vCPUs (Intel Xeon)."]}